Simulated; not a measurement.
{"formula": "LiYRuH6", "space_group": "F-43m", "property": "effective masses", "method": {"name": "r²SCAN without spin–orbit coupling or phonons, as the bare bands' conductivity masses, averaged over each edge's carriers at 300 K", "program": "The DFT code and BoltzTraP2 26.3.1"}, "notes": ["The distance to the next band is the least at one k-point, among the states within 0.1 eV of the edge.", "The remaining notes are on the crystal's structure and ground state.", "The gap in r²SCAN is typically 20 to 30% too narrow, by our tests."], "caution": "Some of these results are doubtful; see the notes after them.", "values": {"electron_mass_mₑ": 0.67, "electron_density_of_states_mass_mₑ": 1.4, "effective_density_of_conduction_states_at_300_K_per_cm3": 4.1e+19, "conduction_bottom_at": "X", "distance_to_the_next_conduction_band_eV": 1.58, "hole_mass_mₑ": 13, "hole_density_of_states_mass_mₑ": 35, "effective_density_of_valence_states_at_300_K_per_cm3": 5.2e+21, "valence_top_at": "W", "distance_to_the_next_valence_band_eV": 0.0}, "structure": {"cell": {"a": 6.844}, "sites": [["Li", "4a", 0, 0, 0], ["Y", "4b", 0.5, 0.5, 0.5], ["Ru", "4c", 0.25, 0.25, 0.25], ["H", "24g", 0.0032, 0.25, 0.25]], "relaxed_in": "r²SCAN", "starting_structure": "a calculated one, made by putting other elements into a structure from the Materials Project or the Crystallography Open Database and relaxing it with the learned potential PET-OMat"}, "ground_state": {"method": "r²SCAN", "program": "dft", "energy_above_hull_meV_per_atom": 0, "magnetic_order": "none"}, "notes_on_the_results": {"on_the_method": {"known_error": "We have no test on bands as narrow as its holes', whose masses depend strongly on the functional, and whose real carriers often hop as small polarons."}}, "run_times": {"this_property": ["r²SCAN single point with band energies, 5 runs (9 atoms, 5×5×5 k-mesh): from 4 s (bands at 35 k-points) to 11 s (bands at 320 k-points) on 4 vCPUs (AMD EPYC), summing to 35 s.", "BoltzTraP2, band interpolation and Boltzmann transport (9 atoms, 4 bands, 248 irreducible k-points): 8 s on 4 vCPUs (Intel Xeon).", "Together these used 2.9 vCPU-minutes."]}}